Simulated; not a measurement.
{"formula": "SrRh6SiAs3", "space_group": "P-6m2", "property": "surface energy and work function", "of": {"face": "(1 1 -2 0)", "termination": "As, with 2 Rh at 0.11 Å beneath it as cut"}, "method": {"name": "r²SCAN on a slab", "program": "dft", "known_error": "In our r²SCAN tests, work functions were 0.2 eV too low on average and up to 0.7 (37 faces of 16 crystals), and five elements' mean surface energies within 21% of measurement; compounds' are untested."}, "notes": ["The surface stress is rough: in our test on one face of a metal, it went from 0.8 to 1.9 N/m with the mesh and the thickness.", "The slab is bare and stoichiometric. A learned potential (PET-OMat) chose its cut and starting positions, from which r²SCAN relaxed it. A reconstruction may have been missed, and no other thickness was tried."], "structure": {"cell": {"a": 7.194, "c": 3.801}, "sites": [["Sr", "1a", 0, 0, 0], ["Rh", "3j", 0.5324, 0.4676, 0], ["Rh", "3k", 0.2051, 0.7949, 0.5], ["Si", "1c", "1/3", "2/3", 0], ["As", "3k", 0.8085, 0.1915, 0.5]], "relaxed_in": "r²SCAN", "starting_structure": "a calculated one from the Open Quantum Materials Database", "slab": {"atoms": 33, "thickness_A": 10.8, "surface_cell": {"a": 3.8, "b": 12.46, "gamma": 90.0}}}, "values": {"surface_energy_J_per_m2": 1.64, "work_function_eV": 4.04, "tensile_surface_stress_averaged_over_directions_N_per_m": 2.1, "outer_atoms_move_out_from_slab_middle_A": {"As": 0.04}}, "ground_state": {"method": "r²SCAN", "program": "dft", "energy_above_hull_meV_per_atom": 0, "magnetic_order": "none"}, "notes_on_the_results": {"notes": ["The cut breaks 16.9 Rh–Rh (2.89 Å), 8.4 Rh–As (2.48 Å), 8.4 Sr–As (3.05 Å), 8.4 Sr–Rh (3.18 Å) and 4.2 Rh–Si (2.48 Å) bonds per nm², for the two new faces together."]}, "run_times": {"this_property": ["The learned potential PET-OMat, first guess at the structure, which DFT may not use (11 atoms): 13 s on 4 vCPUs (AMD EPYC).", "The learned potential PET-OMat, screening and relaxations of candidate slabs, 4 runs (at most 112 atoms): from 22 s (1 face) to 2.5 min (10 faces) on 16 vCPUs (Intel Xeon), summing to 5.7 min.", "r²SCAN relaxation in a fixed cell, 4 runs (cell with vacuum): from 21 s (33 atoms, 36 k-points, 4 steps) to 53 s (44 atoms, 30 k-points, 7 steps) on 16 vCPUs, summing to 2.6 min.", "r²SCAN single point, 6 runs: from 24 s (11 atoms, 1,425 k-points) to 92 s (22 atoms, 704 k-points) on 16 vCPUs (AMD EPYC), summing to 4.4 min.", "r²SCAN single point, 2 runs (11 atoms): 52 s (1,152 k-points) and 3.0 min (1,320 k-points) on 4 vCPUs (Intel Xeon).", "Together these used 3.7 vCPU-hours.", "These runs were for 4 cuts of its faces together."]}}